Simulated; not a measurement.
{"formula": "NaLaTeS", "space_group": "R-3m", "property": "spin–orbit splittings at the band edges", "method": {"name": "r²SCAN with spin–orbit coupling", "program": "dft", "known_error": "In our tests on 11 semiconductors with no atom heavier than tellurium, r²SCAN's split-off energies were typically 5% under the measured ones (in Carrier and Wei, arXiv:cond-mat/0403409), while its gaps are usually too narrow, and its spin splittings have had only one test against measurement (Sakano et al., arXiv:1205.3005)."}, "notes": ["The bands, and so the gap, were made self-consistent with spin–orbit coupling, with no atom moved.", "The crystal has an inversion, which with time reversal keeps every level twofold, so no band's spins are split.", "Coordinates of k are in the reciprocal axes of the conventional cell.", "The remaining notes are on the crystal's structure and ground state.", "The gap in r²SCAN+rVV10 is typically 20 to 30% too narrow, by our tests.", "With spin–orbit coupling a gap in r²SCAN+rVV10 is usually too narrow, so it needn't be nearer the real one than the gap without."], "values": {"r²SCAN_gap_without_the_coupling_eV": 2.53, "r²SCAN_gap_with_the_coupling_eV": 2.42, "valence_top_at": "near k = (0.08, 0, 0.08)", "conduction_bottom_at": "near k = (0.32, 0.31, 0.04)", "valence_spin_splitting_meV": 0, "valence_spin_splitting_coefficient_α_eV_Å": 0, "conduction_spin_splitting_meV": 0, "conduction_spin_splitting_coefficient_α_eV_Å": 0}, "structure": {"cell": {"a": 4.824, "c": 35.806}, "sites": [["Na", "6c", 0, 0, 0.1954], ["La", "6c", 0, 0, 0.383], ["Te", "6c", 0, 0, 0.1066], ["S", "6c", 0, 0, 0.3031]], "relaxed_in": "r²SCAN+rVV10", "starting_structure": "a calculated one from the Alexandria database"}, "ground_state": {"method": "r²SCAN+rVV10", "program": "dft", "energy_above_hull_meV_per_atom": 26, "magnetic_order": "none"}, "notes_on_the_results": {"notes": ["Without the coupling, neither edge is a threefold level that lies clear of the other bands, so no split-off energy is given."]}, "run_times": {"this_property": ["r²SCAN single point, 2 runs (8 atoms): 10 s (49 k-points) and 14 s (200 k-points) on 4 vCPUs (Intel Xeon).", "r²SCAN single point with band energies, 3 runs (8 atoms, 49 k-points): from 15 s (bands at 45 k-points) to 25 s (bands at 31 k-points) on 4 vCPUs (Intel Xeon), summing to 60 s.", "r²SCAN+SOC single point with band energies (8 atoms, 49 k-points, with a search for the band edges over many further k-points): 19 s on 16 vCPUs (Intel Xeon).", "Together these used 11 vCPU-minutes."]}}